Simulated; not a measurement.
{"formula": "Mo5Ge3C", "space_group": "P6_3/mcm", "property": "Bader charges", "method": {"name": "r²SCAN, with Bader's analysis of the density", "program": "our DFT code", "known_error": "In our tests on over 100 crystals, our DFT code's and VASP's mean charges of an element differed by 0.01 e in the median, and by about 0.3 e at most, in perchlorates, where our DFT code's match a calculation with all the electrons."}, "notes": ["Sites are numbered by element in the order of the structure's list, and are given only where an element's atoms differ by 0.05 e or more.", "A Bader charge is not an oxidation state: in a salt it's usually smaller, and in an alloy it also counts how the atoms share the space.", "Our own script averages the atoms' charges, and gives any maximum of the density on a bond between two like atoms of a non-metal or metalloid to those atoms.", "Electrons between the atoms, as in an electride, count as an atom's unless the density has a maximum there."], "values": {"mean_charges_e": {"Mo": 0.62, "Ge": -0.59, "C": -1.35}, "charges_of_unlike_sites_e": {"Mo1": 0.34, "Mo2": 0.81}, "mean_basin_volumes_Å3": {"Mo": 14.2, "Ge": 15.5, "C": 8.9}}, "structure": {"cell": {"a": 7.413, "c": 5.303}, "sites": [["Mo", "4d", "1/3", "2/3", 0], ["Mo", "6g", 0.2267, 0, 0.25], ["Ge", "6g", 0.5965, 0, 0.25], ["C", "2b", 0, 0, 0]], "relaxed_in": "r²SCAN", "starting_structure": "a calculated one from the Materials Project"}, "ground_state": {"method": "r²SCAN", "program": "our DFT code", "energy_above_hull_meV_per_atom": 78, "magnetic_order": "none"}, "run_times": {"this_property": ["Our DFT code, r²SCAN single point with Bader charges (18 atoms, 490 k-points): 16 s on 16 vCPUs (AMD EPYC)."]}}